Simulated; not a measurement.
{"material": "amorphous Hf₅₉Al₁₈Zr₁₈Ti₅ oxide", "nominal_atomic_percent": {"Al": 6.19, "Hf": 20.27, "O": 65.64, "Ti": 1.72, "Zr": 6.19}, "how_its_cells_were_made": "The learned potential PET-MAD-S 1.6 cooled 6 melts of about 99 atoms (starting temperature 3900 to 4400 K) at 86 to 96 K/ps, with its pressure corrected to DFT's, to 45% of their starting temperature, and then to 300 K in a few ps. VASP, in r²SCAN+rVV10 without spin, then relaxed each glass's atoms and volume at 0 K. Springs kept the hot anions from pairing. So fast a quench leaves more disorder than a real glass has, and the composition may really crystallise or unmix.", "cell": "Number 6 of 6. One cell's values scatter about the glass's.", "atoms_in_the_cell": {"Al": 6, "Hf": 20, "O": 65, "Ti": 2, "Zr": 6}, "structure": {"method": "A learned potential's quench, last relaxed in r²SCAN+rVV10 by our DFT code.", "cubic_cell_side_angstrom": 10.695, "positions_angstrom": {"Al": [[10.67, 5.65, 5.17], [6.12, 6.76, 2.18], [4.06, 4.26, 5.65], [4.35, 4.67, 3.17], [5.17, 8.9, 4.56], [5.04, 9.39, 7.47]], "Hf": [[9.2, 5.93, 2.05], [1.97, 10.51, 3.67], [5.18, 2.22, 7.93], [7.14, 9.33, 1.73], [2.25, 0.44, 0.4], [4.51, 3.96, 0.34], [7.59, 0.43, 9.71], [6.98, 0.65, 4.88], [7.26, 3.58, 3.33], [10.45, 2.05, 4.53], [5.03, 1.39, 1.89], [9.81, 8.88, 4.53], [1.63, 3.77, 2.79], [2.48, 8.18, 5.41], [1.73, 6.12, 7.67], [9.4, 6.04, 8.72], [10.25, 9.27, 1.09], [0.43, 9.1, 8.27], [1.31, 6.13, 0.26], [8.04, 9.16, 7.07]], "O": [[4.21, 0.37, 7.59], [7.74, 7.38, 1.58], [3.91, 1.88, 0.16], [8.49, 9.76, 0.22], [3.18, 6.27, 9.38], [8.38, 4.25, 8.49], [3.54, 5.37, 6.92], [5.46, 8.19, 1.2], [8.56, 10.37, 5.46], [3.3, 0.51, 2.23], [5.94, 4.02, 7.31], [6.0, 5.0, 9.98], [6.52, 2.19, 9.43], [8.62, 3.85, 1.86], [3.96, 2.64, 6.29], [2.96, 4.68, 4.22], [0.42, 7.16, 9.2], [2.24, 10.14, 5.73], [10.44, 7.35, 1.07], [7.28, 5.6, 3.05], [1.16, 1.94, 10.16], [10.15, 8.73, 6.59], [6.13, 9.78, 5.96], [0.5, 5.14, 1.89], [1.56, 2.72, 7.77], [1.53, 6.39, 5.63], [5.03, 7.92, 8.64], [2.03, 8.12, 7.51], [8.05, 4.65, 5.19], [6.27, 6.41, 6.62], [0.52, 2.22, 2.63], [1.06, 10.31, 1.84], [3.91, 3.6, 9.01], [8.98, 2.01, 9.97], [9.17, 10.56, 8.33], [3.83, 3.22, 2.33], [4.82, 5.59, 1.78], [10.68, 0.11, 4.32], [8.05, 7.84, 5.38], [3.33, 9.82, 10.16], [10.35, 5.6, 6.96], [2.45, 4.31, 0.54], [6.14, 10.07, 3.4], [1.04, 8.59, 3.98], [8.99, 5.42, 10.63], [2.52, 7.44, 0.96], [0.29, 4.07, 4.44], [9.82, 6.63, 3.94], [5.8, 7.37, 3.87], [1.9, 1.76, 4.75], [3.55, 9.1, 3.85], [4.34, 8.3, 6.13], [0.52, 9.94, 10.14], [9.74, 2.35, 6.71], [8.95, 9.43, 2.74], [6.75, 1.72, 6.6], [6.6, 10.0, 8.39], [6.23, 3.17, 1.29], [8.4, 2.18, 4.31], [8.39, 7.62, 8.35], [0.89, 4.79, 9.21], [5.48, 4.49, 4.5], [5.97, 1.97, 3.6], [1.09, 0.26, 7.84], [6.36, 0.3, 0.76]], "Ti": [[7.04, 6.38, 5.03], [2.06, 3.37, 9.45]], "Zr": [[7.91, 3.44, 6.73], [7.81, 3.71, 10.53], [4.01, 8.03, 10.48], [5.1, 5.81, 8.23], [2.5, 1.2, 6.61], [10.43, 1.6, 8.48]]}}, "density": {"method": "The volume that VASP's r²SCAN+rVV10 gave after the learned potential's quench.", "known_error": "It was 4% from the measured density (root mean square) in 45 oxide glasses and dense films.", "g_per_cm3": 7.35}, "thermal_conductivity": {"method": "Calculated by the harmonic theory of Allen and Feldman, in r²SCAN+rVV10 without spin, by our plane-wave PAW DFT code. That relaxed the cell's atoms again at its volume, to 0.003 eV/Å, and found its force constants by perturbation theory, at 500 eV and Γ. They were interpolated to 4×4×4 wavevectors, with the long-ranged forces of the Born charges. A mode's diffusivity sums its couplings to the others by the heat flux, and we gave that sum's delta function a Gaussian's standard deviation of 1.2 meV, which is four spacings of the lower half of the modes. The modes have Bose–Einstein statistics, and the structure is frozen at every temperature. Anharmonicity, the long free paths of sound waves, any electrons' heat and a film's interfaces are left out.", "known_error": "It usually reads low, and it failed its check on films. For about 55 bulk oxide glasses at room temperature, it gave a median 0.8 of the measured value, and 0.65 to 1.1 for eight in ten. About a quarter of those were measured as diffusivities, which we multiplied by our own heat capacities. For 19 oxide and nitride films the median was 0.8 too, but that range was 0.5 to 1.6, and it predicted the changes between one laboratory's films no better than assuming none. In–Zn and In–Ga–Zn oxides read 0.45 to 0.75, and no oxide of Hf or Zr could be checked. Other temperatures are nearly unchecked, and the cold values can be much lower still, as Si₃N₄'s was at 100 K.", "at_300_k_w_per_m_k": 0.855, "along_x_y_and_z_at_300_k_w_per_m_k": [0.868, 0.858, 0.839], "by_temperature_w_per_m_k": {"100 K": 0.389, "150 K": 0.556, "200 K": 0.686, "250 K": 0.783, "300 K": 0.855, "400 K": 0.947, "500 K": 1.0, "600 K": 1.03}}, "dielectric_response": {"method": "Perturbation theory in r²SCAN+rVV10 by our DFT code, on a shifted 2×2×2 mesh, with the ions' part from the harmonic modes at Γ. One soft mode can dominate that part in a cell.", "known_error": "These weren't themselves checked against measurements. In 356 oxide cells both constants were a median 2% above those of a method in VASP, whose static constant erred by about 25% against measured oxides. That one was 1.6 to 1.8 times too high for five of nine films with much La or Zr, and only 0.4 to 0.6 of the four highest measured constants, those of Nb₂O₅, SrTa₂O₆, LaLuO₃ and a bismuth borate.", "electronic_dielectric_constant": 4.17, "static_dielectric_constant": 16.4, "mean_born_charges_e": {"Al": 3.0, "Hf": 4.9, "O": -2.38, "Ti": 4.61, "Zr": 4.98}}, "run_times": ["r²SCAN+rVV10 relaxation, perturbation theory with a field and Allen–Feldman sums in our DFT code (99 atoms): 684 s on 16 vCPUs (AMD EPYC)."]}